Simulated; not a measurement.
{"material": "amorphous Al₀.₆Si₀.₄O₁.₂₄N₀.₃₁ on GaN", "family": "amorphous insulators on GaN and silicon carbide", "design": {"channel": "GaN", "host": "Al", "guest": "Si", "share": 0.4, "nitrogen": 0.2}, "what": "one periodic stack of amorphous Al₀.₆Si₀.₄O₁.₂₄N₀.₃₁ and GaN(0001), with two interfaces", "formula": "Al32Ga120H18N138O72Si21", "method": "Quenched from the melt with the learned potential PET-MAD, and partly relaxed in r²SCAN with the channel's inner planes held. The barriers use this stack's line-up, HSE06 edges for the channel, and dielectric-dependent PBE0 edges for the vibrating glass. The channel is two mirrored halves, whose backs are capped with hydrogen and face each other across a gap.", "check_against_measurements": {"summary": "Barriers for holes were compared with 18 photoemission values from three groups, mostly of simple oxides on GaN. A change of insulator within one group's values was 0.63 eV off, against 1.03 eV for predicting no change, but among the metal oxides alone it was hardly better than predicting no change. Barriers for electrons failed the same check (1.6 eV off, no better than no change), and oxynitrides, the interface's own dipole and the other properties are unchecked.", "properties": {"barrier for holes": {"bar": "missed, with an error in a change of 0.63 eV, where 0.5 was allowed and predicting no change gives 1.03", "least_change_taken_as_resolved": "0.65 eV"}}, "failed": {"barrier for electrons": "an error in a change of 1.63 eV, against a bar of 0.50 and 1.60 for predicting no change"}}, "known_limit": "Against 12 measured cases on GaN and SiC, ten of this method's conduction edges were within about 0.8 eV, as often high as low. MgO's was about 3 eV too low, and that of an oxide of Al and Ti 1.5 eV too high. So a change in the barrier for electrons between insulators was no better than predicting none.", "caveats": ["By our own rule, a cell is partly crystallised if its cations' strongest Bragg peak is over half a perfect crystal's. Glassy ones have 0.15 to 0.4 of it, and some lie between.", "The hybrid's gaps of these glasses can miss those of real films by about 2 eV either way. Silica's is 9.9 eV against a measured 8.9 (Afanas'ev and Stesmans, 2000), and MgO's barriers on GaN are 2.3 eV for holes and 0.1 for electrons, against a measured 1.2 and 2.8 (Supardan and colleagues, 2019)."], "against_photoemission": "This very pair wasn't compared. In the check's Al₂O₃ on GaN, the insulator's conduction edge over the channel's valence edge is 0.13 eV above the median of 3 series of measurements (whose values span 0.8 eV), and the barrier for holes is within 0.1 eV of the median of 2 series of measurements (whose values span 0.8 eV). In the check's Al₀.₆₄Ti₀.₃₆O₁.₆₈ on GaN, the insulator's conduction edge over the channel's valence edge is 1.55 eV above one group's measured value, and the barrier for holes is 0.66 eV above one group's measured value. Nitrogen moves the valence edge, and this design may miss by another amount.", "quench_ps": 13.8, "partly_crystallised": false, "strongest_bragg_peak_of_the_cations": 0.156, "barriers_ev": {"electrons": 3.16, "holes": 0.359}, "r2scan_gap_at_one_k_point_ev": 1.015, "largest_force_left_ev_angstrom": 0.099, "structure_from_learned_potential": {"lattice_angstrom": [[9.567, 5.524, 0.0], [-9.567, 5.524, 0.0], [0.0, 0.0, 47.36]], "sites_fractional": [["Ga", 0.0001, 0.5064, 0.5892], ["Ga", 0.1704, 0.8352, 0.591], ["Ga", 0.0007, 0.9998, 0.589], ["Ga", 0.1442, 0.3283, 0.5944], ["Ga", 0.3385, 0.6747, 0.5922], ["Ga", 0.334, 0.1661, 0.5957], ["Ga", 0.4981, 0.5014, 0.5959], ["Ga", 0.6652, 0.8392, 0.5922], ["Ga", 0.5036, 0.0048, 0.589], ["Ga", 0.6639, 0.3312, 0.5892], ["Ga", 0.8231, 0.6599, 0.5913], ["Ga", 0.8505, 0.1816, 0.5933], ["N", 0.1701, 0.671, 0.5782], ["N", 0.3334, 0.0025, 0.5779], ["N", 0.1663, 0.1702, 0.5817], ["N", 0.3249, 0.4952, 0.5828], ["N", 0.5022, 0.8375, 0.5766], ["N", 0.4949, 0.3341, 0.5797], ["N", 0.6613, 0.6699, 0.5793], ["N", 0.8378, 0.0062, 0.58], ["N", 0.6764, 0.1683, 0.5781], ["N", 0.8303, 0.5001, 0.5769], ["N", 0.9966, 0.8305, 0.5802], ["N", 0.0004, 0.3442, 0.5753], ["Ga", 0.1678, 0.6671, 0.5371], ["Ga", 0.3335, 0.0007, 0.5371], ["Ga", 0.1684, 0.1686, 0.5381], ["Ga", 0.3322, 0.4991, 0.5392], ["Ga", 0.5002, 0.8335, 0.5365], ["Ga", 0.4985, 0.3337, 0.5382], ["Ga", 0.6649, 0.6666, 0.5379], ["Ga", 0.8326, 0.0008, 0.5375], ["Ga", 0.6689, 0.167, 0.537], ["Ga", 0.8331, 0.4997, 0.5365], ["Ga", 0.9993, 0.832, 0.5373], ["Ga", 0.0001, 0.3343, 0.5358], ["N", 0.0, 0.5, 0.5241], ["N", 0.1667, 0.8333, 0.5241], ["N", 0.0, 0.0, 0.5241], ["N", 0.1667, 0.3333, 0.5241], ["N", 0.3333, 0.6667, 0.5241], ["N", 0.3333, 0.1667, 0.5241], ["N", 0.5, 0.5, 0.5241], ["N", 0.6667, 0.8333, 0.5241], ["N", 0.5, 0.0, 0.5241], ["N", 0.6667, 0.3333, 0.5241], ["N", 0.8333, 0.6667, 0.5241], ["N", 0.8333, 0.1667, 0.5241], ["Ga", 0.0, 0.5, 0.4827], ["Ga", 0.1667, 0.8333, 0.4827], ["Ga", 0.0, 0.0, 0.4827], ["Ga", 0.1667, 0.3333, 0.4827], ["Ga", 0.3333, 0.6667, 0.4827], ["Ga", 0.3333, 0.1667, 0.4827], ["Ga", 0.5, 0.5, 0.4827], ["Ga", 0.6667, 0.8333, 0.4827], ["Ga", 0.5, 0.0, 0.4827], ["Ga", 0.6667, 0.3333, 0.4827], ["Ga", 0.8333, 0.6667, 0.4827], ["Ga", 0.8333, 0.1667, 0.4827], ["N", 0.1667, 0.6667, 0.4692], ["N", 0.3333, 1.0, 0.4692], ["N", 0.1667, 0.1667, 0.4692], ["N", 0.3333, 0.5, 0.4692], ["N", 0.5, 0.8333, 0.4692], ["N", 0.5, 0.3333, 0.4692], ["N", 0.6667, 0.6667, 0.4692], ["N", 0.8333, 1.0, 0.4692], ["N", 0.6667, 0.1667, 0.4692], ["N", 0.8333, 0.5, 0.4692], ["N", 0.0, 0.8333, 0.4692], ["N", 1.0, 0.3333, 0.4692], ["Ga", 0.1667, 0.6667, 0.4279], ["Ga", 0.3333, 1.0, 0.4279], ["Ga", 0.1667, 0.1667, 0.4279], ["Ga", 0.3333, 0.5, 0.4279], ["Ga", 0.5, 0.8333, 0.4279], ["Ga", 0.5, 0.3333, 0.4279], ["Ga", 0.6667, 0.6667, 0.4279], ["Ga", 0.8333, 1.0, 0.4279], ["Ga", 0.6667, 0.1667, 0.4279], ["Ga", 0.8333, 0.5, 0.4279], ["Ga", 0.0, 0.8333, 0.4279], ["Ga", 1.0, 0.3333, 0.4279], ["N", 0.0, 0.5, 0.4144], ["N", 0.1667, 0.8333, 0.4144], ["N", 0.0, 0.0, 0.4144], ["N", 0.1667, 0.3333, 0.4144], ["N", 0.3333, 0.6667, 0.4144], ["N", 0.3333, 0.1667, 0.4144], ["N", 0.5, 0.5, 0.4144], ["N", 0.6667, 0.8333, 0.4144], ["N", 0.5, 0.0, 0.4144], ["N", 0.6667, 0.3333, 0.4144], ["N", 0.8333, 0.6667, 0.4144], ["N", 0.8333, 0.1667, 0.4144], ["Ga", 0.0, 0.5, 0.3731], ["Ga", 0.1667, 0.8333, 0.3731], ["Ga", 0.0, 0.0, 0.3731], ["Ga", 0.1667, 0.3333, 0.3731], ["Ga", 0.3333, 0.6667, 0.3731], ["Ga", 0.3333, 0.1667, 0.3731], ["Ga", 0.5, 0.5, 0.3731], ["Ga", 0.6667, 0.8333, 0.3731], ["Ga", 0.5, 0.0, 0.3731], ["Ga", 0.6667, 0.3333, 0.3731], ["Ga", 0.8333, 0.6667, 0.3731], ["Ga", 0.8333, 0.1667, 0.3731], ["N", 0.1667, 0.6667, 0.3596], ["N", 0.3333, 1.0, 0.3596], ["N", 0.1667, 0.1667, 0.3596], ["N", 0.3333, 0.5, 0.3596], ["N", 0.5, 0.8333, 0.3596], ["N", 0.5, 0.3333, 0.3596], ["N", 0.6667, 0.6667, 0.3596], ["N", 0.8333, 1.0, 0.3596], ["N", 0.6667, 0.1667, 0.3596], ["N", 0.8333, 0.5, 0.3596], ["N", 0.0, 0.8333, 0.3596], ["N", 1.0, 0.3333, 0.3596], ["H", 0.3333, 1.0, 0.338], ["H", 0.1667, 0.1667, 0.338], ["H", 0.3333, 0.5, 0.338], ["H", 0.5, 0.8333, 0.338], ["H", 0.6667, 0.6667, 0.338], ["H", 0.6667, 0.1667, 0.338], ["H", 0.8333, 0.5, 0.338], ["H", 0.0, 0.8333, 0.338], ["H", 1.0, 0.3333, 0.338], ["Ga", 0.9981, 0.4981, 0.0036], ["Ga", 0.1656, 0.8352, 0.0021], ["Ga", 0.9982, 0.9967, 0.003], ["Ga", 0.1703, 0.3414, 0.0013], ["Ga", 0.329, 0.6664, 0.9988], ["Ga", 0.3275, 0.1708, 0.9949], ["Ga", 0.5023, 0.5018, 0.001], ["Ga", 0.665, 0.8328, 0.001], ["Ga", 0.5009, 0.9958, 0.9996], ["Ga", 0.6673, 0.3338, 0.9994], ["Ga", 0.8352, 0.6706, 0.0011], ["Ga", 0.8439, 0.1619, 0.9978], ["N", 0.1661, 0.6677, 0.0143], ["N", 0.3367, 0.0069, 0.0115], ["N", 0.1658, 0.1688, 0.0133], ["N", 0.3364, 0.5069, 0.0142], ["N", 0.4945, 0.8291, 0.0136], ["N", 0.4983, 0.329, 0.0123], ["N", 0.6681, 0.6669, 0.0138], ["N", 0.8328, 0.9975, 0.0153], ["N", 0.672, 0.165, 0.01], ["N", 0.8302, 0.4998, 0.014], ["N", 0.0007, 0.8331, 0.0153], ["N", 0.9991, 0.3312, 0.0143], ["Ga", 0.1677, 0.6672, 0.0554], ["Ga", 0.3345, 0.0027, 0.0539], ["Ga", 0.1676, 0.1672, 0.0546], ["Ga", 0.3339, 0.5016, 0.0551], ["Ga", 0.4989, 0.8321, 0.0548], ["Ga", 0.499, 0.3317, 0.054], ["Ga", 0.6669, 0.6668, 0.055], ["Ga", 0.8332, 0.0001, 0.0556], ["Ga", 0.6682, 0.1664, 0.0537], ["Ga", 0.8324, 0.5, 0.0552], ["Ga", 0.9999, 0.8331, 0.056], ["Ga", 0.9996, 0.3318, 0.0553], ["N", 0.0, 0.5, 0.0684], ["N", 0.1667, 0.8333, 0.0684], ["N", 0.0, 0.0, 0.0684], ["N", 0.1667, 0.3333, 0.0684], ["N", 0.3333, 0.6667, 0.0684], ["N", 0.3333, 0.1667, 0.0684], ["N", 0.5, 0.5, 0.0684], ["N", 0.6667, 0.8333, 0.0684], ["N", 0.5, 0.0, 0.0684], ["N", 0.6667, 0.3333, 0.0684], ["N", 0.8333, 0.6667, 0.0684], ["N", 0.8333, 0.1667, 0.0684], ["Ga", 0.0, 0.5, 0.1097], ["Ga", 0.1667, 0.8333, 0.1097], ["Ga", 0.0, 0.0, 0.1097], ["Ga", 0.1667, 0.3333, 0.1097], ["Ga", 0.3333, 0.6667, 0.1097], ["Ga", 0.3333, 0.1667, 0.1097], ["Ga", 0.5, 0.5, 0.1097], ["Ga", 0.6667, 0.8333, 0.1097], ["Ga", 0.5, 0.0, 0.1097], ["Ga", 0.6667, 0.3333, 0.1097], ["Ga", 0.8333, 0.6667, 0.1097], ["Ga", 0.8333, 0.1667, 0.1097], ["N", 0.1667, 0.6667, 0.1232], ["N", 0.3333, 1.0, 0.1232], ["N", 0.1667, 0.1667, 0.1232], ["N", 0.3333, 0.5, 0.1232], ["N", 0.5, 0.8333, 0.1232], ["N", 0.5, 0.3333, 0.1232], ["N", 0.6667, 0.6667, 0.1232], ["N", 0.8333, 1.0, 0.1232], ["N", 0.6667, 0.1667, 0.1232], ["N", 0.8333, 0.5, 0.1232], ["N", 0.0, 0.8333, 0.1232], ["N", 1.0, 0.3333, 0.1232], ["Ga", 0.1667, 0.6667, 0.1645], ["Ga", 0.3333, 1.0, 0.1645], ["Ga", 0.1667, 0.1667, 0.1645], ["Ga", 0.3333, 0.5, 0.1645], ["Ga", 0.5, 0.8333, 0.1645], ["Ga", 0.5, 0.3333, 0.1645], ["Ga", 0.6667, 0.6667, 0.1645], ["Ga", 0.8333, 1.0, 0.1645], ["Ga", 0.6667, 0.1667, 0.1645], ["Ga", 0.8333, 0.5, 0.1645], ["Ga", 0.0, 0.8333, 0.1645], ["Ga", 1.0, 0.3333, 0.1645], ["N", 0.0, 0.5, 0.178], ["N", 0.1667, 0.8333, 0.178], ["N", 0.0, 0.0, 0.178], ["N", 0.1667, 0.3333, 0.178], ["N", 0.3333, 0.6667, 0.178], ["N", 0.3333, 0.1667, 0.178], ["N", 0.5, 0.5, 0.178], ["N", 0.6667, 0.8333, 0.178], ["N", 0.5, 0.0, 0.178], ["N", 0.6667, 0.3333, 0.178], ["N", 0.8333, 0.6667, 0.178], ["N", 0.8333, 0.1667, 0.178], ["Ga", 0.0, 0.5, 0.2194], ["Ga", 0.1667, 0.8333, 0.2194], ["Ga", 0.0, 0.0, 0.2194], ["Ga", 0.1667, 0.3333, 0.2194], ["Ga", 0.3333, 0.6667, 0.2194], ["Ga", 0.3333, 0.1667, 0.2194], ["Ga", 0.5, 0.5, 0.2194], ["Ga", 0.6667, 0.8333, 0.2194], ["Ga", 0.5, 0.0, 0.2194], ["Ga", 0.6667, 0.3333, 0.2194], ["Ga", 0.8333, 0.6667, 0.2194], ["Ga", 0.8333, 0.1667, 0.2194], ["N", 0.1667, 0.6667, 0.2329], ["N", 0.3333, 1.0, 0.2329], ["N", 0.1667, 0.1667, 0.2329], ["N", 0.3333, 0.5, 0.2329], ["N", 0.5, 0.8333, 0.2329], ["N", 0.5, 0.3333, 0.2329], ["N", 0.6667, 0.6667, 0.2329], ["N", 0.8333, 1.0, 0.2329], ["N", 0.6667, 0.1667, 0.2329], ["N", 0.8333, 0.5, 0.2329], ["N", 0.0, 0.8333, 0.2329], ["N", 1.0, 0.3333, 0.2329], ["H", 0.3333, 1.0, 0.2544], ["H", 0.1667, 0.1667, 0.2544], ["H", 0.3333, 0.5, 0.2544], ["H", 0.5, 0.8333, 0.2544], ["H", 0.6667, 0.6667, 0.2544], ["H", 0.6667, 0.1667, 0.2544], ["H", 0.8333, 0.5, 0.2544], ["H", 0.0, 0.8333, 0.2544], ["H", 1.0, 0.3333, 0.2544], ["O", 0.515, 0.1724, 0.6846], ["Al", 0.3857, 0.9681, 0.8739], ["Si", 0.6627, 0.2944, 0.9277], ["Al", 0.6651, 0.0971, 0.7762], ["N", 0.9739, 0.961, 0.8677], ["O", 0.8054, 0.1396, 0.8585], ["O", 0.5112, 0.9073, 0.8629], ["O", 0.7685, 0.0199, 0.7623], ["Al", 0.1523, 0.3026, 0.7], ["Al", 0.0242, 0.0329, 0.684], ["O", 0.992, 0.5213, 0.6281], ["O", 0.9914, 0.486, 0.9645], ["N", 0.8705, 0.5241, 0.7737], ["O", 0.1636, 0.8278, 0.6311], ["O", 0.4647, 0.4037, 0.8697], ["Al", 0.5154, 0.1664, 0.6463], ["N", 0.8744, 0.7448, 0.8277], ["O", 0.0398, 0.7765, 0.7582], ["N", 0.1878, 0.3654, 0.9609], ["O", 0.939, 0.6247, 0.6705], ["N", 0.3422, 0.125, 0.6339], ["O", 0.4708, 0.9424, 0.9604], ["O", 0.294, 0.0452, 0.7375], ["O", 0.4703, 0.7245, 0.7718], ["Si", 0.469, 0.8116, 0.744], ["O", 0.328, 0.9695, 0.7976], ["Al", 0.1364, 0.4913, 0.9459], ["N", 0.5156, 0.1532, 0.8626], ["O", 0.582, 0.8803, 0.9118], ["Al", 0.0825, 0.1731, 0.9492], ["O", 0.552, 0.6197, 0.8119], ["N", 0.2911, 0.1967, 0.9547], ["Al", 0.8391, 0.496, 0.6968], ["O", 0.6817, 0.0836, 0.8135], ["Si", 0.2044, 0.8878, 0.82], ["O", 0.2769, 0.3286, 0.766], ["Al", 0.1084, 0.0643, 0.8923], ["N", 0.377, 0.9513, 0.9142], ["O", 0.0403, 0.252, 0.7333], ["O", 0.8735, 0.681, 0.9623], ["O", 0.8109, 0.4276, 0.9142], ["Si", 0.8638, 0.6239, 0.8557], ["O", 0.0199, 0.5576, 0.7214], ["O", 0.5386, 0.5389, 0.7573], ["O", 0.1277, 0.4335, 0.6814], ["O", 0.6626, 0.3047, 0.6276], ["Al", 0.8612, 0.9493, 0.7778], ["Si", 0.1688, 0.3751, 0.7535], ["O", 0.6793, 0.4546, 0.6708], ["O", 0.0701, 0.9805, 0.6519], ["O", 0.857, 0.697, 0.8849], ["Al", 0.8296, 0.9593, 0.9472], ["O", 0.0053, 0.1804, 0.6781], ["O", 0.9606, 0.5578, 0.8663], ["O", 0.5059, 0.9691, 0.757], ["N", 0.3251, 0.764, 0.7226], ["Al", 0.0878, 0.6674, 0.6515], ["Si", 0.3657, 0.4641, 0.8823], ["Al", 0.63, 0.0912, 0.8499], ["O", 0.0129, 0.0055, 0.7591], ["O", 0.9943, 0.9758, 0.9627], ["O", 0.5931, 0.8175, 0.7255], ["N", 0.074, 0.4637, 0.9089], ["Al", 0.1936, 0.5785, 0.7075], ["Si", 0.6583, 0.569, 0.6527], ["O", 0.9884, 0.2531, 0.6244], ["Si", 0.4668, 0.2591, 0.8796], ["Al", 0.8566, 0.1613, 0.7386], ["Al", 0.6726, 0.9264, 0.6976], ["Al", 0.9444, 0.6955, 0.7948], ["Al", 0.2918, 0.8227, 0.9453], ["O", 0.7077, 0.6964, 0.6738], ["O", 0.8488, 0.8643, 0.9192], ["O", 0.2138, 0.3794, 0.868], ["Al", 0.7151, 0.3514, 0.7578], ["O", 0.706, 0.3717, 0.9598], ["O", 0.1647, 0.8446, 0.9628], ["N", 0.8354, 0.3393, 0.6721], ["N", 0.5108, 0.8901, 0.6762], ["O", 0.5613, 0.2077, 0.7718], ["O", 0.1194, 0.9759, 0.819], ["Al", 0.9483, 0.3924, 0.7853], ["O", 0.2773, 0.6622, 0.9578], ["O", 0.748, 0.7674, 0.7755], ["O", 0.5207, 0.0166, 0.6288], ["N", 0.5131, 0.267, 0.9147], ["O", 0.1156, 0.4588, 0.7716], ["N", 0.0547, 0.1697, 0.9119], ["Al", 0.1013, 0.9442, 0.7404], ["Al", 0.3646, 0.1693, 0.7071], ["Al", 0.8123, 0.4541, 0.6457], ["O", 0.4863, 0.4893, 0.963], ["O", 0.2091, 0.1721, 0.6964], ["O", 0.2949, 0.1469, 0.8865], ["Al", 0.3248, 0.1021, 0.9235], ["O", 0.9449, 0.2951, 0.8147], ["O", 0.0115, 0.6614, 0.9226], ["Si", 0.3999, 0.4216, 0.7418], ["O", 0.839, 0.632, 0.721], ["Si", 0.3451, 0.3753, 0.9481], ["N", 0.2792, 0.463, 0.7245], ["O", 0.219, 0.6917, 0.6754], ["Al", 0.6911, 0.2283, 0.6962], ["O", 0.0989, 0.7277, 0.8104], ["O", 0.9015, 0.1382, 0.9615], ["O", 0.6665, 0.1465, 0.9284], ["O", 0.7202, 0.361, 0.7208], ["O", 0.3492, 0.4265, 0.9159], ["O", 0.3726, 0.7366, 0.6285], ["O", 0.7792, 0.5935, 0.6277], ["O", 0.0282, 0.8953, 0.706], ["N", 0.6824, 0.78, 0.8675], ["Si", 0.5138, 0.8687, 0.6413], ["Si", 0.9685, 0.9338, 0.8328], ["Si", 0.3464, 0.8381, 0.6897], ["N", 0.8147, 0.2628, 0.7623], ["Al", 0.9767, 0.3062, 0.6614], ["O", 0.5165, 0.5171, 0.6346], ["Al", 0.015, 0.833, 0.9415], ["O", 0.7364, 0.1058, 0.7093], ["O", 0.835, 0.9304, 0.6947], ["O", 0.4477, 0.333, 0.7231], ["Al", 0.8755, 0.5337, 0.9483], ["Si", 0.952, 0.6231, 0.7434], ["O", 0.6544, 0.8738, 0.6296], ["N", 0.8923, 0.0131, 0.8151], ["Si", 0.5794, 0.6678, 0.7794], ["O", 0.7078, 0.5122, 0.8462], ["Al", 0.8446, 0.771, 0.6989], ["Al", 0.0819, 0.3191, 0.893], ["Si", 0.8521, 0.1366, 0.8257], ["Si", 0.2151, 0.979, 0.6496], ["Si", 0.9778, 0.5347, 0.8997], ["Al", 0.4019, 0.0506, 0.7665], ["O", 0.1365, 0.9634, 0.9184], ["O", 0.2465, 0.8819, 0.8523], ["O", 0.2831, 0.9461, 0.6788], ["O", 0.6758, 0.8578, 0.9638], ["Al", 0.6698, 0.6508, 0.8381], ["Si", 0.5496, 0.7973, 0.8803], ["Si", 0.5385, 0.9853, 0.9276], ["Si", 0.8353, 0.8332, 0.8853], ["O", 0.421, 0.6338, 0.8806]]}, "structure_after_r2scan": {"lattice_angstrom": [[9.567, 5.524, 0.0], [-9.567, 5.524, 0.0], [0.0, 0.0, 47.36]], "sites_fractional": [["Ga", 1.0, 0.5036, 0.5895], ["Ga", 0.1704, 0.8325, 0.5917], ["Ga", 0.0006, 0.9982, 0.5904], ["Ga", 0.1444, 0.3261, 0.5947], ["Ga", 0.339, 0.6732, 0.5925], ["Ga", 0.3341, 0.163, 0.5966], ["Ga", 0.4989, 0.4997, 0.5965], ["Ga", 0.6655, 0.8373, 0.5927], ["Ga", 0.504, 0.0028, 0.59], ["Ga", 0.664, 0.3297, 0.5898], ["Ga", 0.8237, 0.6579, 0.5923], ["Ga", 0.8501, 0.179, 0.5936], ["N", 0.1702, 0.669, 0.5783], ["N", 0.3336, 0.9999, 0.5783], ["N", 0.1666, 0.1679, 0.5818], ["N", 0.326, 0.4942, 0.5829], ["N", 0.503, 0.8365, 0.5768], ["N", 0.4947, 0.332, 0.58], ["N", 0.6623, 0.6682, 0.5796], ["N", 0.8378, 0.004, 0.5801], ["N", 0.6759, 0.1667, 0.5783], ["N", 0.8303, 0.4986, 0.5771], ["N", 0.9971, 0.8293, 0.5805], ["N", 0.0005, 0.3415, 0.5754], ["Ga", 0.1678, 0.6671, 0.5374], ["Ga", 0.3336, 0.0005, 0.5376], ["Ga", 0.1683, 0.1682, 0.5385], ["Ga", 0.3322, 0.4987, 0.5395], ["Ga", 0.5003, 0.8337, 0.5368], ["Ga", 0.4983, 0.3334, 0.5386], ["Ga", 0.6651, 0.6664, 0.5383], ["Ga", 0.8328, 0.0006, 0.5379], ["Ga", 0.6688, 0.1667, 0.5374], ["Ga", 0.8329, 0.4996, 0.5368], ["Ga", 0.9993, 0.8319, 0.5377], ["Ga", 0.0001, 0.3341, 0.536], ["N", 0.0, 0.5, 0.5241], ["N", 0.1667, 0.8333, 0.5241], ["N", 0.0, 0.0, 0.5241], ["N", 0.1667, 0.3333, 0.5241], ["N", 0.3333, 0.6667, 0.5241], ["N", 0.3333, 0.1667, 0.5241], ["N", 0.5, 0.5, 0.5241], ["N", 0.6667, 0.8333, 0.5241], ["N", 0.5, 0.0, 0.5241], ["N", 0.6667, 0.3333, 0.5241], ["N", 0.8333, 0.6667, 0.5241], ["N", 0.8333, 0.1667, 0.5241], ["Ga", 0.0, 0.5, 0.4827], ["Ga", 0.1667, 0.8333, 0.4827], ["Ga", 0.0, 0.0, 0.4827], ["Ga", 0.1667, 0.3333, 0.4827], ["Ga", 0.3333, 0.6667, 0.4827], ["Ga", 0.3333, 0.1667, 0.4827], ["Ga", 0.5, 0.5, 0.4827], ["Ga", 0.6667, 0.8333, 0.4827], ["Ga", 0.5, 0.0, 0.4827], ["Ga", 0.6667, 0.3333, 0.4827], ["Ga", 0.8333, 0.6667, 0.4827], ["Ga", 0.8333, 0.1667, 0.4827], ["N", 0.1667, 0.6667, 0.4692], ["N", 0.3333, 1.0, 0.4692], ["N", 0.1667, 0.1667, 0.4692], ["N", 0.3333, 0.5, 0.4692], ["N", 0.5, 0.8333, 0.4692], ["N", 0.5, 0.3333, 0.4692], ["N", 0.6667, 0.6667, 0.4692], ["N", 0.8333, 1.0, 0.4692], ["N", 0.6667, 0.1667, 0.4692], ["N", 0.8333, 0.5, 0.4692], ["N", 0.0, 0.8333, 0.4692], ["N", 1.0, 0.3333, 0.4692], ["Ga", 0.1667, 0.6667, 0.4279], ["Ga", 0.3333, 1.0, 0.4279], ["Ga", 0.1667, 0.1667, 0.4279], ["Ga", 0.3333, 0.5, 0.4279], ["Ga", 0.5, 0.8333, 0.4279], ["Ga", 0.5, 0.3333, 0.4279], ["Ga", 0.6667, 0.6667, 0.4279], ["Ga", 0.8333, 1.0, 0.4279], ["Ga", 0.6667, 0.1667, 0.4279], ["Ga", 0.8333, 0.5, 0.4279], ["Ga", 0.0, 0.8333, 0.4279], ["Ga", 1.0, 0.3333, 0.4279], ["N", 0.0, 0.5, 0.4144], ["N", 0.1667, 0.8333, 0.4144], ["N", 0.0, 0.0, 0.4144], ["N", 0.1667, 0.3333, 0.4144], ["N", 0.3333, 0.6667, 0.4144], ["N", 0.3333, 0.1667, 0.4144], ["N", 0.5, 0.5, 0.4144], ["N", 0.6667, 0.8333, 0.4144], ["N", 0.5, 0.0, 0.4144], ["N", 0.6667, 0.3333, 0.4144], ["N", 0.8333, 0.6667, 0.4144], ["N", 0.8333, 0.1667, 0.4144], ["Ga", 0.0, 0.5, 0.3731], ["Ga", 0.1667, 0.8333, 0.3731], ["Ga", 0.0, 0.0, 0.3731], ["Ga", 0.1667, 0.3333, 0.3731], ["Ga", 0.3333, 0.6667, 0.3731], ["Ga", 0.3333, 0.1667, 0.3731], ["Ga", 0.5, 0.5, 0.3731], ["Ga", 0.6667, 0.8333, 0.3731], ["Ga", 0.5, 0.0, 0.3731], ["Ga", 0.6667, 0.3333, 0.3731], ["Ga", 0.8333, 0.6667, 0.3731], ["Ga", 0.8333, 0.1667, 0.3731], ["N", 0.1667, 0.6667, 0.3596], ["N", 0.3333, 1.0, 0.3596], ["N", 0.1667, 0.1667, 0.3596], ["N", 0.3333, 0.5, 0.3596], ["N", 0.5, 0.8333, 0.3596], ["N", 0.5, 0.3333, 0.3596], ["N", 0.6667, 0.6667, 0.3596], ["N", 0.8333, 1.0, 0.3596], ["N", 0.6667, 0.1667, 0.3596], ["N", 0.8333, 0.5, 0.3596], ["N", 0.0, 0.8333, 0.3596], ["N", 1.0, 0.3333, 0.3596], ["H", 0.3333, 1.0, 0.338], ["H", 0.1667, 0.1667, 0.338], ["H", 0.3333, 0.5, 0.338], ["H", 0.5, 0.8333, 0.338], ["H", 0.6667, 0.6667, 0.338], ["H", 0.6667, 0.1667, 0.338], ["H", 0.8333, 0.5, 0.338], ["H", 0.0, 0.8333, 0.338], ["H", 1.0, 0.3333, 0.338], ["Ga", 0.9983, 0.4976, 0.0036], ["Ga", 0.1647, 0.8344, 0.002], ["Ga", 0.9962, 0.9958, 0.0029], ["Ga", 0.1705, 0.3411, 0.0013], ["Ga", 0.3286, 0.6656, 0.9982], ["Ga", 0.3277, 0.1701, 0.9954], ["Ga", 0.5032, 0.5028, 0.0008], ["Ga", 0.6691, 0.839, 0.9982], ["Ga", 0.5, 0.9943, 0.9992], ["Ga", 0.6669, 0.3319, 0.9992], ["Ga", 0.8351, 0.6687, 0.0008], ["Ga", 0.8461, 0.1633, 0.9981], ["N", 0.1666, 0.6677, 0.0143], ["N", 0.3365, 0.0061, 0.0117], ["N", 0.1657, 0.1681, 0.0134], ["N", 0.3374, 0.5071, 0.0141], ["N", 0.4965, 0.8281, 0.0129], ["N", 0.4991, 0.3295, 0.0124], ["N", 0.6693, 0.6707, 0.0127], ["N", 0.8329, 0.9977, 0.0155], ["N", 0.6716, 0.1638, 0.0102], ["N", 0.8297, 0.4984, 0.0141], ["N", 0.9997, 0.832, 0.0153], ["N", 0.0011, 0.3326, 0.0149], ["Ga", 0.1678, 0.6671, 0.0552], ["Ga", 0.3346, 0.0026, 0.0538], ["Ga", 0.1673, 0.1671, 0.0545], ["Ga", 0.334, 0.5018, 0.0549], ["Ga", 0.4995, 0.8318, 0.0542], ["Ga", 0.4992, 0.3318, 0.0539], ["Ga", 0.6672, 0.6681, 0.0542], ["Ga", 0.8327, 0.9997, 0.0554], ["Ga", 0.668, 0.1661, 0.0534], ["Ga", 0.8322, 0.4999, 0.0551], ["Ga", 0.9997, 0.833, 0.0558], ["Ga", 0.9998, 0.332, 0.0553], ["N", 0.0, 0.5, 0.0684], ["N", 0.1667, 0.8333, 0.0684], ["N", 0.0, 0.0, 0.0684], ["N", 0.1667, 0.3333, 0.0684], ["N", 0.3333, 0.6667, 0.0684], ["N", 0.3333, 0.1667, 0.0684], ["N", 0.5, 0.5, 0.0684], ["N", 0.6667, 0.8333, 0.0684], ["N", 0.5, 0.0, 0.0684], ["N", 0.6667, 0.3333, 0.0684], ["N", 0.8333, 0.6667, 0.0684], ["N", 0.8333, 0.1667, 0.0684], ["Ga", 0.0, 0.5, 0.1097], ["Ga", 0.1667, 0.8333, 0.1097], ["Ga", 0.0, 0.0, 0.1097], ["Ga", 0.1667, 0.3333, 0.1097], ["Ga", 0.3333, 0.6667, 0.1097], ["Ga", 0.3333, 0.1667, 0.1097], ["Ga", 0.5, 0.5, 0.1097], ["Ga", 0.6667, 0.8333, 0.1097], ["Ga", 0.5, 0.0, 0.1097], ["Ga", 0.6667, 0.3333, 0.1097], ["Ga", 0.8333, 0.6667, 0.1097], ["Ga", 0.8333, 0.1667, 0.1097], ["N", 0.1667, 0.6667, 0.1232], ["N", 0.3333, 1.0, 0.1232], ["N", 0.1667, 0.1667, 0.1232], ["N", 0.3333, 0.5, 0.1232], ["N", 0.5, 0.8333, 0.1232], ["N", 0.5, 0.3333, 0.1232], ["N", 0.6667, 0.6667, 0.1232], ["N", 0.8333, 1.0, 0.1232], ["N", 0.6667, 0.1667, 0.1232], ["N", 0.8333, 0.5, 0.1232], ["N", 0.0, 0.8333, 0.1232], ["N", 1.0, 0.3333, 0.1232], ["Ga", 0.1667, 0.6667, 0.1645], ["Ga", 0.3333, 1.0, 0.1645], ["Ga", 0.1667, 0.1667, 0.1645], ["Ga", 0.3333, 0.5, 0.1645], ["Ga", 0.5, 0.8333, 0.1645], ["Ga", 0.5, 0.3333, 0.1645], ["Ga", 0.6667, 0.6667, 0.1645], ["Ga", 0.8333, 1.0, 0.1645], ["Ga", 0.6667, 0.1667, 0.1645], ["Ga", 0.8333, 0.5, 0.1645], ["Ga", 0.0, 0.8333, 0.1645], ["Ga", 1.0, 0.3333, 0.1645], ["N", 0.0, 0.5, 0.178], ["N", 0.1667, 0.8333, 0.178], ["N", 0.0, 0.0, 0.178], ["N", 0.1667, 0.3333, 0.178], ["N", 0.3333, 0.6667, 0.178], ["N", 0.3333, 0.1667, 0.178], ["N", 0.5, 0.5, 0.178], ["N", 0.6667, 0.8333, 0.178], ["N", 0.5, 0.0, 0.178], ["N", 0.6667, 0.3333, 0.178], ["N", 0.8333, 0.6667, 0.178], ["N", 0.8333, 0.1667, 0.178], ["Ga", 0.0, 0.5, 0.2194], ["Ga", 0.1667, 0.8333, 0.2194], ["Ga", 0.0, 0.0, 0.2194], ["Ga", 0.1667, 0.3333, 0.2194], ["Ga", 0.3333, 0.6667, 0.2194], ["Ga", 0.3333, 0.1667, 0.2194], ["Ga", 0.5, 0.5, 0.2194], ["Ga", 0.6667, 0.8333, 0.2194], ["Ga", 0.5, 0.0, 0.2194], ["Ga", 0.6667, 0.3333, 0.2194], ["Ga", 0.8333, 0.6667, 0.2194], ["Ga", 0.8333, 0.1667, 0.2194], ["N", 0.1667, 0.6667, 0.2329], ["N", 0.3333, 1.0, 0.2329], ["N", 0.1667, 0.1667, 0.2329], ["N", 0.3333, 0.5, 0.2329], ["N", 0.5, 0.8333, 0.2329], ["N", 0.5, 0.3333, 0.2329], ["N", 0.6667, 0.6667, 0.2329], ["N", 0.8333, 1.0, 0.2329], ["N", 0.6667, 0.1667, 0.2329], ["N", 0.8333, 0.5, 0.2329], ["N", 0.0, 0.8333, 0.2329], ["N", 1.0, 0.3333, 0.2329], ["H", 0.3333, 1.0, 0.2544], ["H", 0.1667, 0.1667, 0.2544], ["H", 0.3333, 0.5, 0.2544], ["H", 0.5, 0.8333, 0.2544], ["H", 0.6667, 0.6667, 0.2544], ["H", 0.6667, 0.1667, 0.2544], ["H", 0.8333, 0.5, 0.2544], ["H", 0.0, 0.8333, 0.2544], ["H", 1.0, 0.3333, 0.2544], ["O", 0.5109, 0.1635, 0.6856], ["Al", 0.3813, 0.9561, 0.874], ["Si", 0.6585, 0.2835, 0.9275], ["Al", 0.6605, 0.0868, 0.7775], ["N", 0.9649, 0.9436, 0.8691], ["O", 0.8032, 0.1306, 0.86], ["O", 0.5078, 0.8955, 0.8633], ["O", 0.7638, 0.0091, 0.7636], ["Al", 0.1483, 0.2926, 0.7005], ["Al", 0.0212, 0.0225, 0.685], ["O", 0.9919, 0.5145, 0.6281], ["O", 0.9884, 0.4778, 0.9649], ["N", 0.8666, 0.5129, 0.7746], ["O", 0.1623, 0.8198, 0.6316], ["O", 0.4545, 0.3904, 0.8692], ["Al", 0.5158, 0.1625, 0.6474], ["N", 0.867, 0.7282, 0.8291], ["O", 0.0361, 0.7658, 0.7592], ["N", 0.1951, 0.367, 0.9611], ["O", 0.9388, 0.6089, 0.671], ["N", 0.3409, 0.1175, 0.6345], ["O", 0.4601, 0.935, 0.9609], ["O", 0.2899, 0.0344, 0.7385], ["O", 0.4642, 0.7131, 0.773], ["Si", 0.4639, 0.8007, 0.7452], ["O", 0.3217, 0.9586, 0.7985], ["Al", 0.133, 0.4839, 0.9458], ["N", 0.5092, 0.1407, 0.863], ["O", 0.5667, 0.8601, 0.9124], ["Al", 0.0934, 0.1735, 0.9509], ["O", 0.5456, 0.6062, 0.813], ["N", 0.2913, 0.1945, 0.955], ["Al", 0.8369, 0.4869, 0.6978], ["O", 0.6785, 0.0738, 0.8149], ["Si", 0.1982, 0.8742, 0.8209], ["O", 0.2726, 0.3171, 0.7668], ["Al", 0.0994, 0.0503, 0.8934], ["N", 0.3717, 0.9414, 0.9143], ["O", 0.0354, 0.2397, 0.7339], ["O", 0.8716, 0.6724, 0.9622], ["O", 0.8073, 0.4155, 0.9141], ["Si", 0.8566, 0.6081, 0.8566], ["O", 0.0165, 0.5476, 0.7223], ["O", 0.5331, 0.5285, 0.7583], ["O", 0.1214, 0.4229, 0.6824], ["O", 0.6597, 0.3017, 0.6279], ["Al", 0.8566, 0.9384, 0.779], ["Si", 0.164, 0.3628, 0.7541], ["O", 0.679, 0.4486, 0.6713], ["O", 0.068, 0.9711, 0.6525], ["O", 0.85, 0.6787, 0.8862], ["Al", 0.8486, 0.9834, 0.9433], ["O", 0.0027, 0.1698, 0.6783], ["O", 0.9567, 0.5439, 0.8663], ["O", 0.501, 0.9574, 0.7584], ["N", 0.3213, 0.7536, 0.7234], ["Al", 0.0884, 0.658, 0.652], ["Si", 0.3532, 0.4475, 0.8819], ["Al", 0.6269, 0.081, 0.851], ["O", 0.008, 0.9937, 0.7603], ["O", 0.9964, 0.9763, 0.9633], ["O", 0.5876, 0.806, 0.7266], ["N", 0.0658, 0.4443, 0.9094], ["Al", 0.1906, 0.5681, 0.7085], ["Si", 0.66, 0.5646, 0.6537], ["O", 0.9878, 0.2485, 0.6247], ["Si", 0.4596, 0.2473, 0.8794], ["Al", 0.8524, 0.1503, 0.7401], ["Al", 0.6688, 0.9183, 0.6992], ["Al", 0.9399, 0.6821, 0.796], ["Al", 0.2799, 0.8144, 0.9447], ["O", 0.7068, 0.6895, 0.6753], ["O", 0.8489, 0.8486, 0.9211], ["O", 0.1965, 0.349, 0.8703], ["Al", 0.7117, 0.3402, 0.7587], ["O", 0.7031, 0.3627, 0.9596], ["O", 0.1568, 0.8383, 0.9632], ["N", 0.8283, 0.3251, 0.6722], ["N", 0.5091, 0.8815, 0.6771], ["O", 0.5574, 0.1968, 0.7727], ["O", 0.1104, 0.9593, 0.8202], ["Al", 0.9452, 0.3814, 0.7865], ["O", 0.2713, 0.6569, 0.9577], ["O", 0.7418, 0.7569, 0.7767], ["O", 0.5235, 0.0136, 0.6297], ["N", 0.5092, 0.2583, 0.9147], ["O", 0.1116, 0.4462, 0.7725], ["N", 0.0259, 0.1404, 0.9147], ["Al", 0.0974, 0.9333, 0.7416], ["Al", 0.3604, 0.1595, 0.7085], ["Al", 0.8126, 0.4474, 0.6466], ["O", 0.4918, 0.4895, 0.9628], ["O", 0.2052, 0.1612, 0.6973], ["O", 0.2872, 0.1389, 0.8874], ["Al", 0.3219, 0.0945, 0.9236], ["O", 0.9414, 0.2854, 0.8162], ["O", 0.0135, 0.6476, 0.9224], ["Si", 0.3955, 0.4113, 0.7426], ["O", 0.8363, 0.6225, 0.7219], ["Si", 0.3503, 0.3749, 0.948], ["N", 0.2743, 0.452, 0.7253], ["O", 0.2189, 0.6814, 0.6758], ["Al", 0.6872, 0.2174, 0.6971], ["O", 0.0947, 0.7142, 0.8111], ["O", 0.9189, 0.1525, 0.9635], ["O", 0.6603, 0.1336, 0.9288], ["O", 0.7185, 0.3509, 0.7215], ["O", 0.3481, 0.4191, 0.9158], ["O", 0.3736, 0.7337, 0.6288], ["O", 0.7821, 0.592, 0.6286], ["O", 0.0233, 0.8844, 0.7071], ["N", 0.6722, 0.7584, 0.8697], ["Si", 0.5145, 0.8644, 0.6422], ["Si", 0.9602, 0.9181, 0.8341], ["Si", 0.3439, 0.8271, 0.6906], ["N", 0.8109, 0.2521, 0.7638], ["Al", 0.9723, 0.2952, 0.6623], ["O", 0.5189, 0.5136, 0.635], ["Al", 0.0048, 0.8306, 0.9421], ["O", 0.7317, 0.0962, 0.7109], ["O", 0.8318, 0.9234, 0.6965], ["O", 0.4444, 0.3233, 0.7239], ["Al", 0.8743, 0.5256, 0.9477], ["Si", 0.9487, 0.6123, 0.7445], ["O", 0.6545, 0.8688, 0.6302], ["N", 0.8869, 0.0008, 0.8166], ["Si", 0.5736, 0.6565, 0.7806], ["O", 0.7001, 0.4945, 0.8478], ["Al", 0.838, 0.7639, 0.7016], ["Al", 0.0609, 0.2927, 0.8943], ["Si", 0.8488, 0.1262, 0.8269], ["Si", 0.2138, 0.9705, 0.6505], ["Si", 0.9748, 0.5201, 0.8995], ["Al", 0.3981, 0.0399, 0.7677], ["O", 0.1343, 0.956, 0.9195], ["O", 0.2396, 0.8684, 0.8532], ["O", 0.2797, 0.9349, 0.6793], ["O", 0.6927, 0.8927, 0.962], ["Al", 0.6606, 0.6323, 0.8394], ["Si", 0.5384, 0.7793, 0.8805], ["Si", 0.5312, 0.971, 0.9281], ["Si", 0.8274, 0.814, 0.8869], ["O", 0.4052, 0.6167, 0.8793]]}, "definitions": "The barrier for holes is the channel's valence edge less the insulator's, and that for electrons is the insulator's conduction edge less the channel's. By our own rule, the glass's valence edge passes over one filled level for every 20 anions, which in oxides usually puts it 0.2 to 0.7 eV under the highest, and with nitrogen can put it further. Its conduction edge passes over up to as many empty levels that are spread over fewer than ten atoms.", "run_times": ["r²SCAN and HSE06 on the channel's crystal (4 atoms): 11 s on 16 vCPUs (Intel Xeon).", "melt, quench and vibrations of the glass with PET-MAD, 6 runs (122 atoms): 1,473 to 1,569 s each on 4 vCPUs (Intel Xeon).", "r²SCAN relaxation of the glass in the DFT code, 6 runs (122 atoms): 117 to 403 s each on 16 vCPUs (AMD EPYC, Intel Xeon).", "levels of the glass in the DFT code, once with HSE06 and twice with dielectric-dependent PBE0, 6 runs (122 atoms): 204 to 504 s each on 16 vCPUs (Intel Xeon).", "melt and quench of the insulator on the channel with PET-MAD, 10 runs (311 atoms): 795 to 2,153 s each on 16 vCPUs (AMD EPYC, Intel Xeon).", "r²SCAN relaxation of the stack in the DFT code, 10 runs (401 atoms): 369 to 894 s each on 16 vCPUs (AMD EPYC, Intel Xeon)."]}